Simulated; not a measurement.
{"formula": "Y2Sc2C3", "space_group": "C2/m", "property": "Bader charges", "method": {"name": "r²SCAN, with Bader's analysis of the density", "program": "our DFT code", "known_error": "In our tests on over 100 crystals, our DFT code's and VASP's mean charges of an element differed by 0.01 e in the median, and by about 0.3 e at most, in perchlorates, where our DFT code's match a calculation with all the electrons."}, "notes": ["A Bader charge is not an oxidation state: in a salt it's usually smaller, and in an alloy it also counts how the atoms share the space.", "Our own script averages the atoms' charges, and gives any maximum of the density on a bond between two like atoms of a non-metal or metalloid to those atoms.", "Electrons between the atoms, as in an electride, count as an atom's unless the density has a maximum there."], "structure": {"cell": {"a": 11.91, "b": 3.586, "c": 6.09, "beta": 108.01}, "sites": [["Y", "4i", 0.3822, 0, 0.1267], ["Sc", "4i", 0.1608, 0, 0.3347], ["C", "2a", 0, 0, 0], ["C", "4i", 0.2357, 0, 0.7295]], "relaxed_in": "r²SCAN", "starting_structure": "a calculated one from the Alexandria database"}, "values": {"mean_charges_e": {"Y": 1.81, "Sc": 1.66, "C": -2.31}, "mean_basin_volumes_Å3": {"Y": 16.1, "Sc": 11.7, "C": 22.7}}, "ground_state": {"method": "r²SCAN", "program": "our DFT code", "energy_above_hull_meV_per_atom": 64, "magnetic_order": "none"}, "run_times": {"this_property": ["Our DFT code, r²SCAN single point with Bader charges (7 atoms, 784 k-points): 8 s on 16 vCPUs (AMD EPYC)."]}}